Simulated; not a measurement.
{"formula": "SiC", "space_group": "P3m1", "property": "point defect", "of": {"defect": "Si vacancy", "site": ["Si", "1b", "1/3", "2/3", 0.2001]}, "method": {"name": "r²SCAN supercell at one k-point, searched from several starting structures in PBEsol, corrected for its size, and set against HSE06's band edges", "program": "VASP 6.6.1, with our DFT code for the band edges and the permittivity, and pydefect 0.10.1 for the correction", "known_error": "This sort of defect wasn't checked systematically, but donors' levels deeper than 0.1 eV were 0.4 eV from measured ones on average, and anion vacancies' 0.6 eV; formation energies were 0.5 eV off for Schottky and Frenkel pairs, nearly all in halides, and a like calculation of neutral oxygen vacancies was 0.8 eV off."}, "notes": ["The remaining notes are on the crystal's structure and ground state.", "The gap in r²SCAN is typically 20 to 30% too narrow, by our tests."], "caution": "Some of these results are doubtful; see the notes after them.", "structure": {"cell": {"a": 3.078, "c": 12.593}, "sites": [["Si", "1a", 0, 0, 0], ["Si", "1a", 0, 0, 0.4005], ["Si", "1b", "1/3", "2/3", 0.2001], ["Si", "1b", "1/3", "2/3", 0.6005], ["Si", "1c", "2/3", "1/3", 0.8003], ["C", "1a", 0, 0, 0.15], ["C", "1a", 0, 0, 0.5509], ["C", "1b", "1/3", "2/3", 0.3505], ["C", "1b", "1/3", "2/3", 0.7505], ["C", "1c", "2/3", "1/3", 0.9503]], "relaxed_in": "r²SCAN", "starting_structure": "a calculated one from the Materials Project"}, "values": {"host_band_gap_eV": 2.63, "stable_charges": null, "transition_levels": [{"charges": "+2/+1", "above_valence_band_eV": 1.37, "below_conduction_band_eV": 1.26}, {"charges": "+1/0", "above_valence_band_eV": null, "below_conduction_band_eV": null}, {"charges": "0/-1", "above_valence_band_eV": null, "below_conduction_band_eV": null}, {"charges": "-1/-2", "above_valence_band_eV": 2.52, "below_conduction_band_eV": 0.11}], "formation_energy_with_fermi_level_at_valence_band_top_eV": {"+2": 3.21, "+1": 4.58, "0": null, "-1": 8.31, "-2": 10.83, "-3": 13.79}, "formation_energy_with_fermi_level_in_mid_gap_eV": 5.85, "growth_for_these_energies": {"favours_the_defect": "most", "chemical_potentials_from_elements_at_0_K_eV": {"Si": -0.6}, "in_equilibrium_with": ["elemental C"]}, "opposite_growth": {"chemical_potentials_from_elements_at_0_K_eV": {"Si": 0.0}, "in_equilibrium_with": ["elemental Si"], "adds_to_formation_energy_eV": 0.6}, "unpaired_electrons": {"+2": 0, "+1": 1, "0": 0, "-1": 3, "-2": 2}, "capture_of_a_carrier": {"charge_before": 1, "captures": "hole", "zero_phonon_line_eV": 1.37, "relaxation_energy_eV": 0.29, "mean_phonon_energy_meV": 94, "huang_rhys_factor": 3.1, "classical_barrier_to_nonradiative_capture_eV": 0.99, "emission_peak_if_radiative_eV": 1.08, "emission_width_at_300_K_eV": 0.4}}, "ground_state": {"method": "r²SCAN", "program": "our DFT code", "energy_above_hull_meV_per_atom": 0, "magnetic_order": "none"}, "notes_on_the_results": {"notes": ["Charges from +2 to −4 were calculated, in a supercell of 120 atoms whose images lie 10.7 Å apart. There, at one mean-value k-point, away from Γ, VASP relaxed 48 defect structures with PBEsol, and then, with r²SCAN, the best at each charge that the defect held. A relaxation stops, often at its first step in the second functional, once it is predicted to gain under 4 meV more in the first or 8 meV in the second, and that gain is counted. One that runs out of steps may have up to 50 meV left. The size correction (after Kumagai and Oba) uses a static permittivity of 9.8 to 10.2 by axis. Of three sites it is on the one that is lowest at a charge of −4, by 0.26 and 0.32 eV in PBEsol. Its other charges were started only there, and on another site its levels may differ. Of the five sites that Si has, only three were calculated.", "Aligned by the mean electrostatic potential, HSE06's valence-band top lies 0.49 eV below r²SCAN's, and its conduction-band bottom 0.02 eV above r²SCAN's, whose gap is 2.12 eV with the supercell's settings. Unless it is said below, a deep level stays put while those edges move, so its depth changes by that edge's shift.", "At a charge of −2, with two unpaired electrons and 72% of the atoms' spin on three C, its 4 nearest C (at first 1.89 Å away) move about 0.15 Å outwards. At a charge of −1, with three unpaired electrons and 74% of the atoms' spin on four C, its 4 nearest C (at first 1.89 Å away) move about 0.15 Å outwards. At a charge of +1, with one unpaired electron and 63% of the atoms' spin on one C, one C atom nearby moves 2.4 Å, into the empty site, and then has 3 C at 1.57 Å. At a charge of +2, one C atom nearby moves 2.4 Å, into the empty site, and then has 3 C at 1.53 Å.", "At a charge of 0 it or the atoms near it can rearrange, but the best such structure that was found misses being stable by 0.70 eV where it comes nearest: one C atom nearby moves 2.3 Å, into the empty site, and then has 3 C at 1.56 Å.", "At a charge of +1 the defect can capture a hole from the valence-band top, which frees 1.37 eV. The atoms then move, by 0.5 amu^½ Å in mass-weighted distance, and give 0.29 eV to phonons, so the emission peaks at 1.08 eV. Of that relaxation, 0.11 eV is the correction for the cell's size, mostly for the ions' polarisation beyond it. The motion and its forces are only those within the cell. By the forces that set off that motion, the phonons' mean energy is 94 meV, and so the Huang–Rhys factor is 3.1. That makes the band 0.39 eV wide at half its height in the cold, and 0.40 eV at 300 K. The two states' parabolas cross 0.99 eV up, which is the classical barrier to capture without light. Any error in HSE06's gap passes into these energies. Stiff modes rule the phonons' mean energy, so the Huang–Rhys factor is a lower bound. In our tests in GaN, this method's emission peaks were 0.15 to 0.9 eV too low.", "At a charge of −2 or above, the vacancy's holes can bond the anions around it in many ways. So further starting structures brought those anions together, or moved one towards the empty site. The most promising new structures, if any, were also relaxed in r²SCAN, and count where it finds them clearly lower. A still lower one isn't ruled out. That near the conduction-band bottom, and at so high a charge, (−1/−2) may not lie in the gap at all, given the error of the correction for the cell's size.", "The closed shell at a charge of 0 came out unstable beside a stable open one, from whose structure it wasn't started. So a lower form or spin of it may have been missed, and its energy and levels aren't settled.", "These numbers aren't settled, and are only for information. The charges that came out stable are +2, +1, −1 and −2. With the Fermi level at the valence-band top, the formation energy came out at 7.15 eV at a charge of 0. Counted from the valence-band top, the runs put the level (+1/−1) at 1.86 eV.", "With the Fermi level at the valence-band top, the formation energy is 17.15 eV at a charge of −4. By these runs that charge is never stable, and in a larger cell the defect may not keep it.", "The size correction reaches 2.1 eV, so the energy at a charge of −3 is less sure. Each charge's spin was chosen at a k-point that splits degenerate levels, and in PBEsol unless another came close there, so a higher one may be the true one. At a charge of +1 and +2 it has in effect become C on Si's site beside a vacancy of C. No barrier to that change was calculated, so a plain vacancy may persist, with other levels. Only the nearest neighbours are listed, so longer bonds may be left out. HSE06 often makes so wide a gap too narrow, by a few tenths of an eV or, in the widest, by over 2 eV, so levels may lie further from one edge or both than is given, and one just inside the true gap may be missed. The edges' error also passes into the formation energies of charged states, and of those with a shallow or localised carrier.", "Another form of this crystal is 1 meV per atom lower, so this one may be unstable to a distortion that this supercell can't hold.", "The remaining notes are on the crystal's structure and ground state.", "Another structure of this formula is level with the crystal within the error of its estimate. The estimate rests on a stored DFT result in VASP's r²SCAN, shifted by a fit to the scale of our DFT code's r²SCAN. Only the shift depends on a structure that a learned potential relaxed."]}, "run_times": {"this_property": ["Our DFT code, r²SCAN single point (10 atoms, 144 k-points): 7 s on 4 vCPUs (AMD EPYC).", "Our DFT code, HSE06 single point with band energies (10 atoms, 144 k-points, bands at 1 k-point): 27 s on 16 vCPUs (AMD EPYC).", "Our DFT code, r²SCAN single point with band energies (10 atoms, 225 k-points, bands at 4 k-points): 5 s on 4 vCPUs (AMD EPYC).", "Our DFT code, r²SCAN DFPT Γ-point phonons, permittivity and Born charges with their ground state (10 atoms, 144 k-points, further k-points of its own for the field's response): 15 s on 16 vCPUs (AMD EPYC).", "pydefect, finite-size charge corrections, 49 runs: 2 to 4 s each on 4 vCPUs, summing to 2.2 min.", "Its runs, timed or not, include those on the perfect crystal, and any on an element, but not those behind its hull of competing phases."]}}